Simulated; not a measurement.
{"property": "binding energies and charge levels of a defect pair", "host": "In₀.₅Ga₀.₅As, with In and Ga in alternate (001) planes (the real alloy is mostly random)", "formula": "InGaAs2", "space_group": "P-4m2", "defect": "Si on a site of Ga next to a vacancy of As", "symbol": "Si_Ga–v_As", "method": "The defects' values and the gaps are calculated by DFT, and not measured. The main ones are the hybrid HSE06's, with r²SCAN's beside them where those were obtained. The program is the DFT code, a plane-wave PAW code, at 420 eV, with one mean-value k-point in each supercell. In every functional the cell is held at r²SCAN's lattice, and the host's sites and the distances between them are r²SCAN's. At each charge r²SCAN relaxed many starts in the small cell (sites, bonds made or broken, spins and random moves), and the best of those in the main cell. HSE06 then relaxed the best few at the charges that might be stable, with further starts where a carrier might settle on one atom. In the main cell the lowest states' energies add r²SCAN's change from that k-point to a 2×2×2 mesh. Charged cells have Kumagai and Oba's correction (Phys. Rev. B 89, 195205), by our own code, with the static permittivity. Band edges are the perfect crystal's in the same functional, a hybrid's from a coarse mesh plus r²SCAN's change to a fine one, and they aren't shifted to the measured gap. As a check of the size, r²SCAN's lowest structures were relaxed again in the large cell. There is no spin–orbit coupling, dispersion term or vibrational energy. Each run's spin is collinear and fixed. Open shells with no net spin were tried only on dangling bonds in a covalent crystal, or where some moments had turned over by themselves. Holes on separate anions were mostly tried only with parallel spins, so their net spin is undecided.", "known_error": "Against 60 measured levels of pairs, most of them in Si and none a deep one in an oxide, this method's HSE06 missed by 0.09 eV on average and by at most 0.42, so close levels or spins may be in the wrong order, and 14 of the 60 came out metastable or at or beyond a band's edge. Against 18 measured binding energies HSE06 missed by 0.21 eV on average and by at most 0.74, nearly always binding too strongly. Other functionals' values weren't checked against measurements. Levels in wide-gap oxides and nitrides are probably less sure, since they move with the share of exact exchange. The large cell moved about 95% of r²SCAN's levels and bindings by 0.09 eV or less, though it tends to move a layered host's further. Searching 61 defects again, with three times the random moves, found a lower state in HSE06 for 5 of them, by 0.2 to 0.5 eV, and at 7 of 183 stable charges.", "definitions": "The two parts are nearest neighbours of their kinds of site, and an interstitial lies beside its partner or on an atom beside it. A binding energy is the separate parts' energy less the pair's, so it's positive where they attract. At a fixed charge the parts share it in the cheapest way that their counted states allow, which may leave a hole (h⁺) or an electron (e⁻) to the crystal. At a given Fermi level each has its own stable charge, and electrons come and go at that level. A neutral defect is the lowest of its neutral state and its charged ones with their carriers given to the crystal, at the band's edge or self-trapped. Each charge has the lowest sites, shape and spin that were found for it, so a level may join states on unlike sites. Levels are thermodynamic. Stable charges, structures and unlabelled values are HSE06's. A level at or just beyond an edge is of a localised state, and may lie inside the real gap, above all where HSE06's is too narrow. Another functional's values are for the same charges, from its own valence band, and may lie outside its own gap. They're left out where no such state was obtained in it, or its lowest isn't counted. A state isn't counted if a carrier has over 30% of its weight spread on the far half of the atoms, so shallow, hydrogen-like levels are missing, and such a donor or acceptor shows as charged across the gap. Nor is one in which the host breaks down at an extreme charge, by joining its anions with more holes than the parts bring or by further atoms leaving their sites, though most that have a milder charge's shape do count, as do most pairs with v_O at +2. Such states weren't searched in full. A state's energy is its cell's less the perfect cell's, with its electrons exchanged at the valence band's top and no reservoir for its atoms. Its nearest atoms are in Å from its middle. An atom's moment is the spin in its share of the cell, which can be a neighbour's dangling bond's. A small v is a vacancy.", "notes_with_values_in_HSE06_unless_they_name_another_method": [], "band_gap_eV": {"HSE06": 0.63, "r2SCAN": 0.29}, "binding_energies": {"at_fixed_charge": [{"reaction": "Si_Ga(+1) + v_As(+1) → Si_Ga–v_As(+2)", "binding_eV": {"HSE06": -0.68, "r2SCAN": -0.61, "r2SCAN_in_the_large_cell": -0.63}}, {"reaction": "Si_Ga(+1) + v_As(+1) + e⁻ → Si_Ga–v_As(+1)", "binding_eV": {"HSE06": -0.14}}, {"reaction": "Si_Ga(+1) + v_As(+1) + 2 e⁻ → Si_Ga–v_As(0)", "binding_eV": {"HSE06": 0.12}}], "by_fermi_level_in_HSE06": [{"fermi_level": "the valence band's top", "reaction": "Si_Ga(+1) + v_As(+1) → Si_Ga–v_As(+2)", "binding_eV": {"HSE06": -0.68}}, {"fermi_level": "mid-gap", "reaction": "Si_Ga(+1) + v_As(+1) + e⁻ → Si_Ga–v_As(+1)", "binding_eV": {"HSE06": -0.46}}, {"fermi_level": "the conduction band's bottom", "reaction": "Si_Ga(+1) + v_As(+1) + 2 e⁻ → Si_Ga–v_As(0)", "binding_eV": {"HSE06": 0.12}}], "between_neutral_defects_in_HSE06": {"binding_eV": {"HSE06": 0.12}, "with_their_carriers_in_the_crystal": ["Si_Ga(+1)", "v_As(+1)"]}}, "stable_charges_in_HSE06": [2, 1, 0], "charge_transition_levels": [{"transition": "(+2/+1)", "above_valence_band_eV": {"HSE06": 0.09, "r2SCAN": -0.13, "r2SCAN_in_the_large_cell": -0.15}, "below_conduction_band_in_HSE06_eV": 0.53}, {"transition": "(+1/0)", "above_valence_band_eV": {"HSE06": 0.36, "r2SCAN": 0.2, "r2SCAN_in_the_large_cell": 0.21}, "below_conduction_band_in_HSE06_eV": 0.27}], "parts_alone": {"Si_Ga": {"stable_charges_in_HSE06": [1], "charge_transition_levels": []}, "v_As": {"stable_charges_in_HSE06": [1], "charge_transition_levels": []}}, "states": [{"method": "HSE06, with r²SCAN's change to the finer mesh in its energy", "charge": 4, "stable_for_fermi_levels_eV": null, "net_spin_μB": 0, "structure": "One Si lies 0.64 Å from a 4-fold site of Ga, with 3 As at 2.31 Å. A 4-fold site of As is empty, 3.12 Å from the Si.", "energy_eV": {"HSE06": 8008.297}, "of_which_Kumagai_Oba_correction_eV": 1.01}, {"method": "HSE06, with r²SCAN's change to the finer mesh in its energy", "charge": 3, "stable_for_fermi_levels_eV": null, "net_spin_μB": 1, "structure": "One Si lies on a 4-fold site of Ga, with 3 As at 2.37 to 2.39 Å. A 4-fold site of As is empty, 2.65 Å from the Si. Its largest moments, in μB, are 0.52 on Si.", "energy_eV": {"HSE06": 8007.85}, "of_which_Kumagai_Oba_correction_eV": 0.522}, {"method": "HSE06, with r²SCAN's change to the finer mesh in its energy", "charge": 2, "stable_for_fermi_levels_eV": [0.0, 0.09], "net_spin_μB": 0, "structure": "One Si lies 0.31 Å from a 4-fold site of Ga, with 3 As at 2.43 to 2.48 Å. A 4-fold site of As is empty, 2.21 Å from the Si.", "energy_eV": {"HSE06": 8007.487}, "of_which_Kumagai_Oba_correction_eV": 0.184, "nearest_atoms": ["Si 0.00 0.96 -0.55", "As 0.00 3.17 0.47", "As -1.93 1.14 -2.09", "As 1.93 1.14 -2.09", "In -2.27 -0.91 2.31", "In 2.28 -0.91 2.32", "Ga 0.00 -3.54 -1.12"], "next_state_found": {"method": "HSE06, with r²SCAN's change to the finer mesh in its energy", "higher_by_eV": {"HSE06": 0.08}, "net_spin_μB": 0, "structure": "One Si lies 0.47 Å from a 4-fold site of Ga, with 3 As at 2.32 to 2.33 Å. A 4-fold site of As is empty, 2.95 Å from the Si. Of the host's other atoms, these have drawn together: In–In from 4.15 to 3.07 Å."}}, {"method": "HSE06, with r²SCAN's change to the finer mesh in its energy", "charge": 1, "stable_for_fermi_levels_eV": [0.09, 0.36], "net_spin_μB": 1, "structure": "One Si lies on a 4-fold site of Ga, with 3 As at 2.38 to 2.40 Å. A 4-fold site of As is empty, 2.62 Å from the Si. Of the host's other atoms, these have drawn together: In–In from 4.15 to 3.04 Å. Its largest moments, in μB, are 0.47 on Si.", "energy_eV": {"HSE06": 8007.582}, "of_which_Kumagai_Oba_correction_eV": 0.016, "nearest_atoms": ["Si 0.00 -1.11 -0.69", "In -1.52 1.13 2.17", "In 1.52 1.13 2.17", "As 0.00 -3.09 0.64", "As 1.99 -1.02 -2.02", "As -1.99 -1.02 -2.03", "Ga 0.00 3.65 -0.92"], "next_state_found": {"method": "HSE06", "higher_by_eV": {"HSE06": 0.43}, "net_spin_μB": 1, "structure": "One Si lies between the sites, with 3 As at 2.35 to 2.36 Å. A 4-fold site of Ga is empty, 1.06 Å from the Si. A 4-fold site of As is empty, 3.54 Å from the Si. The two empty sites are 2.48 Å apart. Of the host's other atoms, these have drawn together: In–In from 4.15 to 3.02 Å. Its largest moments, in μB, are 0.51 on Si."}}, {"method": "HSE06, with r²SCAN's change to the finer mesh in its energy", "charge": 0, "stable_for_fermi_levels_eV": [0.36, 0.63], "net_spin_μB": 0, "structure": "One Si lies on a 4-fold site of Ga, with 3 As at 2.44 to 2.47 Å. A 4-fold site of As is empty, 2.31 Å from the Si. Of the host's other atoms, these have drawn together: In–In from 4.15 to 2.97 Å.", "energy_eV": {"HSE06": 8007.941}, "of_which_Kumagai_Oba_correction_eV": 0, "nearest_atoms": ["Si 0.00 -0.99 -0.59", "In -1.48 1.03 2.08", "In 1.48 1.03 2.08", "As 0.00 -3.18 0.50", "As 1.95 -1.15 -2.10", "As -1.95 -1.15 -2.10", "Ga 0.00 3.52 -1.00"]}, {"method": "HSE06, with r²SCAN's change to the finer mesh in its energy", "charge": -1, "stable_for_fermi_levels_eV": null, "net_spin_μB": 1, "structure": "One In lies between the sites, with 3 As at 2.85 to 3.14 Å, 1 Si at 2.90 Å, 1 Ga at 2.93 Å and 1 In at 2.97 Å. One Si lies on a 4-fold site of Ga, with 3 As at 2.41 to 2.48 Å and 1 In at 2.90 Å. A 4-fold site of As is empty, 1.21 Å from the In and 2.41 Å from the Si. A 4-fold site of In is empty, 1.42 Å from the In and 3.97 Å from the Si. The two empty sites are 2.62 Å apart. Those two atoms are 2.90 Å apart. Its largest moments, in μB, are 0.19 on Ga, 0.16 on In and 0.11 on In.", "energy_eV": {"HSE06": 8009.021}, "of_which_Kumagai_Oba_correction_eV": 0.143}], "search": {"charges_tried": [-2, -1, 0, 1, 2, 3, 4, 5, 6], "r2SCAN_relaxations_in_the_small_cell": 368, "r2SCAN_relaxations_in_the_main_cell": 95, "HSE06_relaxations": 17}, "host_crystal": {"lattice": "relaxed in r²SCAN", "primitive_cell_Å": ["4.1527 0.0000 0.0000", "0.0000 4.1527 0.0000", "0.0000 0.0000 5.9236"], "atoms_Å": ["In 0.0000 0.0000 0.0000", "Ga 2.0764 2.0764 2.9618", "As 0.0000 2.0764 1.5987", "As 2.0764 0.0000 4.3249"], "static_permittivity_in_r2SCAN_xx_yy_zz": [13.7, 13.7, 13.3], "supercells": {"small": {"atoms": 64, "nearest_image_Å": 11.7}, "main": {"atoms": 216, "nearest_image_Å": 17.6, "matrix": [[3, -3, 0], [3, 3, 0], [0, 0, 3]], "k_point": [0.23, -0.23, -0.25]}, "large": {"atoms": 408, "nearest_image_Å": 24.2}}}, "run_times": ["search of many r²SCAN relaxations, four at a time, in the small cell, 14 runs (63 to 64 atoms): 1,020 to 3,716 s each on 16 vCPUs (AMD EPYC, Intel Xeon).", "r²SCAN relaxation, in the main cell, 98 runs: 7 to 24 s each on one H100.", "HSE06 band edges, in the primitive cell (4 atoms): 13 s on 32 vCPUs (AMD EPYC).", "r²SCAN band edges, in the primitive cell, 2 runs (4 atoms): 5 to 14 s each on 32 vCPUs (AMD EPYC).", "HSE06 relaxation, in the main cell, 18 runs: 20 to 62 s each on one H100.", "r²SCAN single point, in the main cell on 2×2×2 k-points, 26 runs: 12 to 24 s each on one H100.", "r²SCAN single point, in the main cell, 11 runs: 5 to 9 s each on one H100.", "r²SCAN relaxation, in the large cell, 5 runs: 15 to 36 s each on one H100."]}